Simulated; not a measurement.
{"formula": "TiRhPdGe", "space_group": "I-4m2", "property": "relaxed structure and formation energy", "method": {"name": "r²SCAN", "program": "dft", "known_error": "On alloys and other crystals with few anions or none in our tests, it missed measured formation enthalpies by 0.05 eV per atom and volumes by 1.5% on average. Its competing phases and elements may have used any of our builds. Put on one zero, their energies agreed within 0.13 meV per atom in nine of ten, but about one magnetic run in fifty ended in another state."}, "notes": ["A learned potential took the relaxation's first steps, and DFT finished it. No distortion of lower symmetry was looked for, except any that an order of spins or orbitals brings, so the crystal may be unstable against one.", "The hull is built from a list of measured and predicted phases of these elements, in the same method. Most of those were relaxed by a learned potential and then loosely by DFT, which in a few left the potential's cell as it was.", "In our tests the cohesive energies of 22 transition metals missed by 0.4 eV per atom on average, and a compound carries its elements' errors in proportion.", "The states at the Fermi level are averaged over about 0.1 eV.", "Our list of phases has no other structure of this formula, so none was compared."], "caution": "Some of these results are doubtful; see the notes after them.", "structure": {"cell": {"a": 3.902, "c": 7.595}, "sites": [["Ti", "2a", 0, 0, 0], ["Rh", "2c", 0, 0.5, 0.25], ["Pd", "2d", 0, 0.5, 0.75], ["Ge", "2b", 0, 0, 0.5]], "relaxed_in": "r²SCAN", "before_relaxation": {"source": "a calculated one from the Alexandria database", "space_group": "I-4m2", "cell": {"a": 3.945, "c": 7.61}, "sites": [["Ti", "2a", 0, 0, 0], ["Rh", "2c", 0, 0.5, 0.25], ["Pd", "2d", 0, 0.5, 0.75], ["Ge", "2b", 0, 0, 0.5]]}}, "values": {"formation_energy_eV_per_atom": -0.675, "energy_above_hull_meV_per_atom": 78, "cohesive_energy_eV_per_atom": 5.2, "band_gap_eV": 0.0, "states_at_fermi_level_per_eV_per_atom": 0.66, "unenhanced_sommerfeld_coefficient_mJ_per_K2_per_mol_of_atoms": 1.56, "density_g_per_cm3": 9.47, "volume_Å3_per_atom": 14.46, "magnetic_order": "antiferromagnetic", "kind_of_order_is_decided_in_this_method": false, "net_moment_μB_per_formula_unit": 0.0, "dimensions_of_bonding": 3, "is_polar": false, "nearest_neighbours_Å": {"Rh–Ge": 2.72, "Ti–Pd": 2.72, "Ti–Rh": 2.72}, "neighbours": {"Ti": "4 Rh at 2.72 Å, 4 Pd at 2.72 Å and 4 Ge at 2.76 Å [cuboctahedron]", "Rh": "4 Ti at 2.72 Å, 4 Ge at 2.72 Å and 4 Pd at 2.76 Å [cuboctahedron]", "Pd": "4 Ti at 2.72 Å, 4 Ge at 2.72 Å and 4 Rh at 2.76 Å [cuboctahedron]", "Ge": "4 Rh at 2.72 Å, 4 Pd at 2.72 Å and 4 Ti at 2.76 Å [cuboctahedron]"}, "shortest_distances_of_other_pairs_Å": {"Ti–Ti": 3.9, "Rh–Rh": 3.9, "Pd–Pd": 3.9, "Ge–Ge": 3.9}, "lowest_mixture_of_other_formulas": [{"formula": "Rh2TiGe", "space_group": "I4/mmm", "share_of_atoms": 0.5, "formation_energy_eV_per_atom": -0.831, "structure_is_from": "OQMD"}, {"formula": "TiPdGe", "space_group": "Pnma", "share_of_atoms": 0.281, "formation_energy_eV_per_atom": -0.735, "structure_is_from": "the Materials Project"}, {"formula": "TiPd3", "space_group": "P6_3/mmc", "share_of_atoms": 0.125, "formation_energy_eV_per_atom": -0.658, "structure_is_from": "the Materials Project"}, {"formula": "Pd2Ge", "space_group": "P-62m", "share_of_atoms": 0.094, "formation_energy_eV_per_atom": -0.522, "structure_is_from": "the Materials Project"}], "energy_above_that_mixture_meV_per_atom": 78}, "notes_on_the_results": {"notes": ["The formation energy is relative to ω-Ti (lower in r²SCAN than its usual form), fcc Rh, fcc Pd (ferromagnetic in r²SCAN, unlike the real metal; the moments lower that metal by about 10 meV per Pd atom) and diamond Ge.", "The magnetic order is undecided, since the lowest states are too close to rank with confidence. Only some starts reach its moments, and DFT often gives such a metal moments that the real one lacks, so this one's may not be real."]}, "run_times": {"relaxation_and_ground_state": ["The learned potential PET-MAD, first guess at the structure, which DFT may not use (4 atoms): 15 s on 4 vCPUs (AMD EPYC).", "r²SCAN single point, 7 runs: from 6 s (4 atoms, 600 k-points, light settings) to 37 s (8 atoms, 300 k-points, spin-polarised, light settings) on 4 vCPUs (AMD EPYC), summing to 2.0 min.", "r²SCAN single point (8 atoms, 1,728 k-points, spin-polarised): 50 s on 16 vCPUs (AMD EPYC).", "r²SCAN relaxation, 2 runs (4 atoms, 800 k-points, spin-polarised, 7 steps): 35 to 39 s each on 4 vCPUs (AMD EPYC).", "r²SCAN relaxation, 2 runs (4 atoms, 3,456 k-points): 12 s (4 steps) and 34 s (spin-polarised, 5 steps) on 16 vCPUs (AMD EPYC).", "r²SCAN single point with band energies (8 atoms, 1,728 k-points, bands at 546 k-points, spin-polarised): 86 s on 16 vCPUs (Intel Xeon).", "Together these used 63 vCPU-minutes."]}}